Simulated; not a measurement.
{"formula": "FeSbO2Cl", "space_group": "P1", "property": "relaxed structure and formation energy", "method": {"name": "r²SCAN+U+rVV10 (U = 2.5 eV on Fe)", "program": "dft", "known_error": "On oxides and halides with a U in our tests, it missed measured formation enthalpies by 0.03 eV per atom and volumes by 2% on average. Its competing phases and elements may have used any of our builds. Put on one zero, their energies agreed within 0.13 meV per atom in nine of ten, but about one magnetic run in fifty ended in another state."}, "notes": ["A learned potential took the relaxation's first steps, and DFT finished it. No distortion of lower symmetry was looked for, except any that an order of spins or orbitals brings, so the crystal may be unstable against one.", "The values with spin–orbit coupling rest on a further run, with no atom moved and the spins started along c. All the others leave it out.", "The hull is built from a list of measured and predicted phases of these elements, in the same method. Most of those were relaxed by a learned potential and then loosely by DFT, which in a few left the potential's cell as it was.", "The energies of the metals with a U, and of O₂, F₂ and Cl₂, each have a shift that is fitted to measured formation enthalpies.", "A label such as Fe1 counts that element's sites, in the structure's order.", "Its gap is called direct or indirect in the zone of the magnetic cell, which is twice as large as the crystal's primitive cell and folds its bands.", "In our tests on oxides, the gap in r²SCAN with a U missed measured ones by 0.5 eV on average, and was about as often too wide as too narrow.", "r²SCAN+U+rVV10 can choose the wrong magnetic order, or give one to a crystal that really has none.", "With a U, an order of the d orbitals can distort a crystal far more than it really does."], "caution": "Some of these results are doubtful; see the notes after them.", "structure": {"cell": {"a": 3.823, "b": 5.776, "c": 7.473, "alpha": 103.87, "beta": 90.15, "gamma": 90.25}, "sites": [["Fe", "1a", 0, 0, 0], ["Fe", "1a", 0.4952, 0.6642, 0.1476], ["Sb", "1a", 0.4887, 0.6445, 0.6716], ["Sb", "1a", 0.9902, 0.0194, 0.4766], ["O", "1a", 0.488, 0.847, 0.9322], ["O", "1a", 0.4886, 0.8578, 0.4753], ["O", "1a", 0.985, 0.8167, 0.2164], ["O", "1a", 0.9894, 0.8064, 0.6737], ["Cl", "1a", 0.4802, 0.2929, 0.2474], ["Cl", "1a", 0.9821, 0.3709, 0.9002]], "relaxed_in": "r²SCAN+U+rVV10 (U = 2.5 eV on Fe)", "before_relaxation": {"source": "a calculated one from the Alexandria database", "space_group": "P2_1/m", "cell": {"a": 6.165, "b": 4.081, "c": 7.247, "beta": 94.62}, "sites": [["Fe", "2e", 0.128, 0.25, 0.3798], ["Sb", "2e", 0.1842, 0.25, 0.8897], ["O", "2e", 0.0029, 0.25, 0.6431], ["O", "2e", 0.9552, 0.25, 0.0978], ["Cl", "2e", 0.4873, 0.25, 0.2984]]}}, "values": {"formation_energy_eV_per_atom": -1.413, "energy_above_hull_meV_per_atom": 28, "band_gap_eV": 2.67, "gap_is_direct": false, "least_direct_gap_eV": 2.69, "density_g_per_cm3": 5.08, "volume_Å3_per_atom": 16.02, "magnetic_order": "antiferromagnetic", "kind_of_order_is_decided_in_this_method": true, "net_moment_μB_per_formula_unit": 0.0, "formation_energy_with_spin_orbit_eV_per_atom": -1.405, "band_gap_with_spin_orbit_eV": 2.65, "dimensions_of_bonding": 3, "is_polar": true, "nearest_neighbours_Å": {"Sb–O": 2.02, "Fe–O": 2.08, "Fe–Cl": 2.43}, "neighbours": {"Fe1 and Fe2": "4 O (3 at 2.08 to 2.16 and 1 at 2.43 to 2.44 Å) and 3 Cl (1 at 2.43 and 2 at 2.85 to 2.96 Å) [more Cl from 3.53 Å]", "Sb1": "4 O (1 at 2.02, 1 at 2.12 and 2 at 2.13 Å) and 2 Cl at 3.21 and 3.23 Å [1 more Cl at 3.33 Å]", "Sb2": "4 O (1 at 2.02, 1 at 2.12 and 2 at 2.13 Å) and 3 Cl (1 at 3.20, 1 at 3.25 and 1 at 3.33 Å)", "O1 and O3": "1 Sb at 2.02 Å and 3 Fe at 2.08 to 2.16 Å", "O2 and O4": "3 Sb at 2.12 to 2.13 Å and 1 Fe at 2.43 to 2.44 Å", "Cl1 and Cl2": "3 Fe (1 at 2.43 and 2 at 2.85 to 2.96 Å) and 3 Sb at 3.20 to 3.33 Å"}, "shortest_distances_of_other_pairs_Å": {"Fe–Fe": 3.1, "Fe–Sb": 3.37, "Sb–Sb": 3.46}, "lowest_mixture_of_other_formulas": [{"formula": "Fe7Sb10O18Cl8", "space_group": "P-1", "share_of_atoms": 0.819, "formation_energy_eV_per_atom": -1.45, "structure_is_from": "the Materials Project"}, {"formula": "Fe3O4", "space_group": "Pnma", "share_of_atoms": 0.1, "formation_energy_eV_per_atom": -1.661, "structure_is_from": "the Materials Project"}, {"formula": "FeCl2", "space_group": "C2/m", "share_of_atoms": 0.071, "formation_energy_eV_per_atom": -1.217, "structure_is_from": "the Materials Project"}, {"formula": "Sb", "share_of_atoms": 0.009}], "energy_above_that_mixture_meV_per_atom": 28}, "notes_on_the_results": {"notes": ["The crystal's structure is within 0.1 Å of space group P2_1.", "The crystal's relaxation began in space group P2_1/m with 10 atoms in the primitive cell, and didn't keep that symmetry.", "Through its 4 O and 3 Cl, Fe1 shares a face with 1 Sb, edges with 6 Fe and 3 Sb, and corners with 4 Sb. Through its 4 O and 3 Cl, Fe2 shares a face with 1 Sb, edges with 6 Fe and 2 Sb, and corners with 7 Sb. Through its 4 O and 2 Cl, Sb1 shares a face with 1 Fe, edges with 2 Fe and 4 Sb, and corners with 5 Fe and 2 Sb (Sb–Cl–Sb 76 to 77°). Through its 4 O and 3 Cl, Sb2 shares a face with 1 Fe, edges with 3 Fe and 4 Sb, and corners with 6 Fe and 2 Sb.", "The strongest bonds, judged by their lengths, form a three-dimensional network, which would be layers without the Fe–Cl bonds of 2.85 Å or more.", "The formation energy is relative to Fe's fitted energy, rhombohedral Sb, O₂'s fitted energy and Cl₂'s fitted energy.", "Another structure of this formula, one from Alexandria in space group P2_1/m, lies 18 meV per atom above the crystal.", "Occupations of the d shells' natural orbitals, out of 1 for each spin, with U = 2.5 eV on Fe: Fe1, majority 1.00 × 3, 0.99 × 2 and minority 0.98, 0.11, 0.06, 0.05, 0.04; Fe2, majority 1.00 × 3, 0.99 × 2 and minority 0.99, 0.11, 0.06, 0.05, 0.04.", "The electrons with a U may settle in several states, and this is the lowest that a search found in this cell. The orbitals with a U have less symmetry than the starting structure, and the atoms were free to follow."]}, "run_times": {"relaxation_and_ground_state": ["The learned potential PET-OMat, first guess at the structure, which DFT may not use (10 atoms): 10 s on 4 vCPUs (AMD EPYC).", "r²SCAN+U+rVV10 single point, 20 runs: from 6 s (10 atoms, 36 k-points, light settings) to 46 s (10 atoms, 100 k-points, spin-polarised, light settings) on 4 vCPUs, summing to 8.3 min.", "r²SCAN+U+rVV10 single point, 11 runs (spin-polarised, light settings): from 7 s (20 atoms, 24 k-points) to 42 s (10 atoms, 120 k-points) on 16 vCPUs, summing to 2.9 min.", "r²SCAN+U+rVV10 search for the lowest filling of the orbitals, 3 runs (spin-polarised, light settings): from 33 s (20 atoms, 12 k-points) to 2.4 min (10 atoms, 18 k-points) on 4 vCPUs, summing to 4.5 min.", "r²SCAN+U+rVV10 relaxation, 6 runs (spin-polarised): from 8 s (10 atoms, 60 k-points, 2 steps) to 61 s (20 atoms, 120 k-points, 6 steps) on 16 vCPUs, summing to 3.0 min.", "r²SCAN+U+rVV10 single point with band energies, 3 runs (20 atoms, spin-polarised): from 10 s (24 k-points, bands at 15 k-points) to 61 s (120 k-points, bands at 141 k-points) on 16 vCPUs (AMD EPYC), summing to 98 s.", "r²SCAN+U+rVV10+SOC single point with band energies (20 atoms, 24 k-points, bands at 15 k-points): 36 s on 16 vCPUs (AMD EPYC).", "Together these used 3.0 vCPU-hours."]}}